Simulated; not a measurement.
{"material": "amorphous SiO₂/largely crystalline HfO₂ with an oxide layer of 75% P and 25% Ta", "family": "dipole layers between amorphous silica and largely crystalline hafnia", "design": {"dopant": "Ta", "codopant": "P", "share": 75}, "added_cations_1e14_per_cm2": {"P": 5.44, "Ta": 1.81}, "method": "Learned potentials made this structure. NEP89 quenched the two films, and PET-MAD relaxed them, and then, with every mass set to 25 u, melted the middle of the stack at 5000 K, held it at 3200 K for 4.5 ps, cooled it to 1400 K in 9 ps and then to 100 K, and relaxed it. r²SCAN at 500 eV (PAW, Γ point, dipole correction) then relaxed it for up to 12 steps, towards 0.12 eV/Å. Atoms tagged 0 stayed where the potentials put them, and those tagged 2 moved as one body. The undoped stacks' and crystalline oxides' values were calculated beforehand in the DFT code, with the same PAW files. A threshold shift is the vacuum step of a blank, which is the same stack with a layer of HfO₂, less this stack's. In trials with P alone, no chain of bonds joined the silica to the hafnia in 3 of 16 cells. The shift of such a cell is that of two separate faces with the oxide between them, and not of a bonded gate stack.", "check_against_measurements": "This method missed its check: for six elements, differences between mean shifts were 0.32 V off, where 0.25 was allowed and predicting no change gives 0.44. That supports a large change's direction, and not its size. The other quantities are unchecked.", "limits": "There is no silicon channel, gate metal or fixed charge, and the layer was put at the interface by hand. The potentials have no explicit long-range electrostatics. PET-MAD's energies favour large dipoles more than r²SCAN's do, so it probably exaggerates differences between layers. The slab's free faces can set its gap. The melt's height is fixed by an assumed volume for each oxide, which the added thickness mostly repeats.", "note": "This is one small glass. Its step scatters from glass to glass by 0.6 to 1.2 V, depending on the layer, so only the mean of many is a prediction. A state's shares are as the DFT code divides it among the atoms, and another division would give other shares.", "zero_of_the_shifts": "The blank only adds HfO₂ to HfO₂, which should shift nothing, yet its vacuum step lies 0.26 ± 0.05 V from that of the stack with no layer, for an unknown cause. So the zero of these shifts is unsure by about that much, and those from the blank were mostly more negative than the measured ones.", "r2SCAN": {"vacuum_step_hafnia_less_silica_eV": -0.716, "slab_gap_eV": 3.631, "highest_filled_state_shares": {"O": 0.94, "Si": 0.0, "Hf": 0.06, "P": 0.0, "Ta": 0.0}, "lowest_empty_state_shares": {"O": 0.54, "Si": 0.02, "Hf": 0.05, "P": 0.38, "Ta": 0.0}, "threshold_shift_V": -0.843, "largest_force_left_eV_per_angstrom": 1.367, "dopants": {"P": {"effective_coordination_number": 3.78, "oxygen_bond_angstrom": 1.528, "share_of_its_oxygens_on_Si": 0.22, "share_of_its_oxygens_on_Hf": 0.7}, "Ta": {"effective_coordination_number": 5.2, "oxygen_bond_angstrom": 1.938, "share_of_its_oxygens_on_Si": 0.2, "share_of_its_oxygens_on_Hf": 0.6}}, "Si_O_Si_bridges": 45, "oxygens_on_one_Si": 7, "O_O_bonds": 0}, "structure_from_the_learned_potentials": {"cell_angstrom": [10.5, 10.5, 30.0], "elements": "O O Si O O O O Si Si O O Si O O O Si O O Si Si Si O O Si O O O Si O O Si Si O O O O O Si Si O O O Si Si O O Si O O Si O O O O O O O O O Si O Si Si O O O O Si Si O O Si O Hf O Hf O Hf Hf O O Hf Hf O O O O Hf O O O O O O O Hf O Hf O Hf O Hf O O Hf O O Hf O O O Hf O Hf O O O O O Hf O O O Hf O O O O Hf Hf O Hf Hf Hf O O O Hf O O O O O Hf P O O O O O P P O Ta P O O Ta O P O O O O O O O O O P O O", "tags": "0111010001010011100100100000110011000100101011101110101000011010111101111122111211212222112221121111121221112222222211111211121212211212222112221111111111111111111111111111", "positions_angstrom": [[2.293, 9.936, 7.099], [8.419, 2.546, 11.493], [6.452, 9.368, 13.556], [2.8, 5.683, 10.533], [10.026, 10.475, 7.304], [8.88, 8.72, 10.21], [7.614, 9.796, 5.996], [3.198, 8.731, 6.505], [0.568, 2.601, 8.572], [5.44, 2.602, 12.012], [9.346, 1.275, 5.208], [5.143, 1.028, 11.969], [1.461, 1.271, 8.58], [9.196, 4.045, 5.339], [7.795, 4.641, 10.042], [6.534, 5.698, 9.688], [8.266, 0.812, 16.21], [6.15, 9.936, 8.151], [1.002, 10.329, 7.999], [4.617, 7.063, 14.146], [3.392, 6.002, 7.381], [3.493, 7.612, 7.658], [8.968, 6.763, 11.902], [0.441, 7.893, 5.705], [5.853, 1.203, 6.19], [0.282, 7.858, 7.346], [1.754, 5.787, 7.448], [6.083, 5.442, 6.647], [6.811, 7.116, 10.383], [5.252, 0.345, 10.526], [0.398, 6.431, 8.157], [9.341, 2.633, 6.128], [5.403, 4.943, 10.589], [3.545, 3.146, 10.36], [2.081, 8.043, 5.433], [0.166, 2.857, 7.03], [4.703, 9.292, 6.023], [2.832, 4.363, 9.56], [6.062, 10.117, 6.535], [10.09, 9.16, 5.123], [3.471, 6.945, 13.01], [6.029, 2.026, 8.65], [2.728, 5.775, 12.178], [9.2, 10.286, 5.899], [0.844, 9.436, 9.34], [1.366, 3.85, 9.176], [10.373, 9.283, 10.613], [9.614, 5.577, 7.561], [7.774, 0.592, 9.936], [4.574, 3.825, 11.414], [9.738, 2.318, 9.412], [6.267, 6.156, 8.09], [4.197, 6.744, 15.682], [4.55, 5.86, 6.18], [1.85, 10.079, 13.966], [10.116, 6.56, 5.193], [7.469, 5.895, 5.873], [5.995, 3.833, 6.651], [8.076, 2.392, 7.108], [6.304, 0.566, 9.302], [6.053, 0.366, 13.094], [9.087, 5.544, 5.984], [9.043, 1.391, 10.507], [3.85, 4.76, 8.351], [0.501, 8.175, 11.592], [1.155, 5.896, 12.448], [7.266, 8.699, 12.372], [0.033, 6.519, 11.413], [6.465, 2.39, 7.133], [9.888, 4.584, 11.403], [0.271, 6.452, 9.75], [7.983, 7.835, 11.218], [6.477, 4.869, 21.263], [8.096, 1.191, 20.88], [4.675, 0.659, 22.867], [8.167, 1.921, 24.446], [8.663, 8.563, 19.355], [1.059, 5.328, 20.758], [3.29, 3.578, 18.991], [6.413, 3.072, 24.875], [6.722, 5.543, 16.422], [6.563, 8.847, 19.298], [9.914, 4.507, 23.344], [9.901, 2.026, 21.054], [4.675, 5.909, 22.862], [9.92, 0.631, 24.82], [1.164, 0.664, 22.863], [4.669, 7.169, 24.443], [6.11, 3.136, 15.126], [6.503, 7.342, 20.659], [9.923, 8.322, 24.873], [8.171, 8.637, 23.06], [4.672, 8.636, 23.055], [5.444, 7.4, 18.25], [8.268, 0.781, 18.96], [4.668, 1.921, 24.446], [6.598, 10.058, 21.064], [4.8, 6.122, 20.787], [9.852, 7.325, 21.098], [4.706, 2.184, 16.552], [4.748, 9.816, 19.297], [1.165, 1.922, 24.445], [3.506, 1.424, 14.837], [1.164, 3.388, 23.053], [1.167, 7.172, 24.44], [2.687, 10.292, 20.955], [0.863, 1.1, 18.834], [9.474, 1.5, 17.644], [6.424, 0.631, 24.818], [4.667, 3.383, 23.051], [2.917, 5.879, 24.805], [9.92, 9.759, 23.347], [8.163, 5.915, 22.863], [2.916, 4.502, 23.341], [8.165, 3.388, 23.055], [1.159, 5.912, 22.86], [6.394, 2.141, 20.859], [3.046, 4.87, 21.182], [2.246, 7.558, 17.745], [8.975, 5.231, 17.08], [3.358, 7.455, 20.461], [2.918, 8.319, 24.871], [3.278, 2.256, 20.601], [4.85, 0.969, 20.538], [1.342, 3.535, 19.855], [6.418, 5.879, 24.819], [9.751, 4.719, 21.264], [6.418, 8.321, 24.877], [2.783, 8.952, 19.368], [6.423, 9.754, 23.349], [8.175, 0.664, 22.864], [1.288, 1.599, 20.857], [8.096, 5.963, 20.731], [6.416, 4.506, 23.346], [2.648, 10.256, 17.633], [9.915, 3.073, 24.873], [2.918, 0.63, 24.813], [8.169, 7.169, 24.447], [2.916, 3.071, 24.871], [0.268, 6.175, 16.724], [0.7, 8.851, 19.553], [1.17, 8.639, 23.049], [9.914, 5.88, 24.815], [2.921, 9.755, 23.346], [1.738, 0.941, 17.516], [5.794, 0.498, 16.136], [8.171, 5.714, 18.785], [2.315, 5.074, 17.775], [5.886, 6.094, 13.86], [4.403, 4.081, 16.851], [1.404, 6.298, 17.777], [2.934, 0.522, 13.821], [4.695, 5.073, 19.061], [6.966, 4.623, 14.482], [8.47, 4.119, 11.391], [2.58, 2.237, 17.33], [7.385, 9.483, 14.872], [5.044, 5.918, 17.205], [9.714, 9.869, 21.209], [7.136, 10.28, 16.205], [9.358, 3.406, 17.543], [7.547, 4.448, 12.587], [3.543, 0.693, 12.428], [0.622, 0.877, 16.48], [8.683, 4.767, 15.098], [5.082, 8.624, 13.974], [0.591, 6.244, 19.096], [7.159, 9.284, 17.323], [10.045, 0.312, 11.186], [9.88, 8.631, 20.276], [4.813, 2.065, 18.543], [3.647, 4.456, 12.601]]}, "structure_after_r2SCAN": {"cell_angstrom": [10.5, 10.5, 30.0], "elements": "O O Si O O O O Si Si O O Si O O O Si O O Si Si Si O O Si O O O Si O O Si Si O O O O O Si Si O O O Si Si O O Si O O Si O O O O O O O O O Si O Si Si O O O O Si Si O O Si O Hf O Hf O Hf Hf O O Hf Hf O O O O Hf O O O O O O O Hf O Hf O Hf O Hf O O Hf O O Hf O O O Hf O Hf O O O O O Hf O O O Hf O O O O Hf Hf O Hf Hf Hf O O O Hf O O O O O Hf P O O O O O P P O Ta P O O Ta O P O O O O O O O O O P O O", "tags": "0111010001010011100100100000110011000100101011101110101000011010111101111122111211212222112221121111121221112222222211111211121212211212222112221111111111111111111111111111", "positions_angstrom": [[2.293, 9.936, 7.099], [8.495, 2.639, 11.511], [6.623, 9.57, 13.423], [2.805, 5.744, 10.484], [10.026, 10.475, 7.304], [8.93, 8.74, 10.087], [7.614, 9.796, 5.996], [3.198, 8.731, 6.505], [0.568, 2.601, 8.572], [5.472, 2.718, 12.005], [9.346, 1.275, 5.208], [5.208, 1.141, 11.948], [1.461, 1.271, 8.58], [9.196, 4.045, 5.339], [7.842, 4.71, 10.079], [6.57, 5.745, 9.69], [8.724, 0.987, 15.877], [6.15, 9.936, 8.151], [1.002, 10.329, 7.999], [4.707, 7.344, 13.935], [3.392, 6.002, 7.381], [3.493, 7.612, 7.658], [8.98, 6.822, 11.85], [0.441, 7.893, 5.705], [5.853, 1.203, 6.19], [0.282, 7.858, 7.346], [1.754, 5.787, 7.448], [6.083, 5.442, 6.647], [6.824, 7.183, 10.345], [5.232, 0.404, 10.521], [0.398, 6.431, 8.157], [9.341, 2.633, 6.128], [5.426, 5.004, 10.559], [3.537, 3.217, 10.42], [2.081, 8.043, 5.433], [0.166, 2.857, 7.03], [4.703, 9.292, 6.023], [2.824, 4.388, 9.567], [6.062, 10.117, 6.535], [10.09, 9.16, 5.123], [3.572, 7.177, 12.787], [6.029, 2.026, 8.65], [2.787, 5.923, 12.126], [9.2, 10.286, 5.899], [0.89, 9.443, 9.337], [1.372, 3.848, 9.172], [10.39, 9.313, 10.585], [9.614, 5.577, 7.561], [7.753, 0.64, 9.98], [4.59, 3.93, 11.432], [9.728, 2.327, 9.394], [6.267, 6.156, 8.09], [4.24, 7.112, 15.456], [4.55, 5.86, 6.18], [2.413, 9.95, 14.375], [10.116, 6.56, 5.193], [7.469, 5.895, 5.873], [5.995, 3.833, 6.651], [8.076, 2.392, 7.108], [6.298, 0.574, 9.309], [6.289, 0.579, 12.976], [9.087, 5.544, 5.984], [9.037, 1.438, 10.524], [3.85, 4.76, 8.351], [0.495, 8.216, 11.581], [1.221, 5.994, 12.447], [7.392, 8.853, 12.247], [0.057, 6.542, 11.408], [6.465, 2.39, 7.133], [9.966, 4.676, 11.397], [0.296, 6.477, 9.741], [8.03, 7.898, 11.13], [6.973, 5.524, 20.924], [8.524, 1.808, 20.551], [5.144, 1.317, 22.54], [8.636, 2.579, 24.119], [9.014, 8.914, 19.314], [1.595, 6.167, 20.415], [3.723, 4.079, 18.819], [6.882, 3.73, 24.548], [6.678, 6.14, 16.183], [6.905, 9.352, 19.117], [10.382, 5.164, 23.017], [10.276, 2.718, 20.767], [5.143, 6.567, 22.535], [10.389, 1.288, 24.493], [1.632, 1.322, 22.536], [5.138, 7.826, 24.116], [6.534, 3.544, 15.16], [6.872, 7.946, 20.497], [10.391, 8.98, 24.546], [8.639, 9.295, 22.733], [5.14, 9.294, 22.728], [5.534, 7.834, 18.267], [8.726, 1.25, 18.651], [5.136, 2.579, 24.119], [7.044, 10.668, 20.765], [5.204, 6.704, 20.426], [10.61, 7.938, 20.818], [5.088, 2.577, 16.39], [5.126, 10.295, 19.141], [1.633, 2.58, 24.118], [3.876, 1.602, 14.841], [1.633, 4.046, 22.727], [1.635, 7.83, 24.113], [3.084, 10.807, 20.697], [1.196, 1.7, 18.575], [9.857, 1.913, 17.256], [6.892, 1.289, 24.491], [5.136, 4.041, 22.724], [3.385, 6.537, 24.478], [10.388, 10.416, 23.02], [8.631, 6.572, 22.536], [3.384, 5.16, 23.014], [8.633, 4.045, 22.729], [1.627, 6.57, 22.533], [6.826, 2.735, 20.535], [3.507, 5.419, 20.896], [2.523, 8.341, 17.355], [9.717, 5.742, 16.918], [3.377, 7.79, 20.108], [3.386, 8.977, 24.544], [3.681, 2.798, 20.41], [5.281, 1.53, 20.298], [1.791, 4.209, 19.558], [6.886, 6.537, 24.492], [10.286, 5.461, 20.922], [6.886, 8.979, 24.55], [3.168, 9.51, 19.124], [6.891, 10.412, 23.022], [8.644, 1.322, 22.538], [1.643, 2.289, 20.582], [8.59, 6.631, 20.409], [6.884, 5.164, 23.019], [3.114, 10.923, 17.494], [10.383, 3.731, 24.546], [3.386, 1.288, 24.487], [8.637, 7.827, 24.12], [3.385, 3.728, 24.544], [1.02, 6.547, 16.185], [1.037, 9.511, 19.084], [1.638, 9.296, 22.722], [10.382, 6.538, 24.488], [3.389, 10.412, 23.019], [2.128, 1.536, 17.31], [6.224, 0.873, 16.019], [8.634, 6.211, 18.457], [3.095, 5.984, 17.666], [5.981, 6.374, 13.637], [4.726, 4.469, 16.712], [1.909, 6.976, 17.371], [3.308, 0.52, 14.01], [5.244, 5.416, 18.9], [7.186, 5.147, 14.54], [8.538, 4.213, 11.43], [2.912, 2.855, 17.139], [7.572, 9.65, 14.727], [5.064, 6.391, 17.077], [10.193, 10.487, 20.881], [7.509, 10.561, 16.007], [9.809, 3.822, 17.145], [7.704, 4.584, 12.652], [3.686, 0.728, 12.532], [1.087, 1.371, 16.21], [8.913, 5.527, 15.095], [5.198, 8.908, 13.79], [0.897, 6.721, 18.541], [7.564, 9.604, 17.164], [10.041, 0.335, 11.164], [10.362, 9.218, 19.995], [5.189, 2.47, 18.358], [3.705, 4.631, 12.608]]}, "run_times": ["melt and quench of 2 cells with the learned potential PET-MAD, 64 runs (172 atoms): 2,113 to 5,304 s each on 4 vCPUs (AMD EPYC, Intel Xeon).", "r²SCAN relaxation, 128 runs (172 atoms): 117 to 1,075 s each on 16 vCPUs (AMD EPYC, Intel Xeon).", "HSE06 single point, 4 runs (172 atoms): 440 to 732 s each on 16 vCPUs (AMD EPYC, Intel Xeon)."]}